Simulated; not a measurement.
{"formula": "SrEuTcH6", "space_group": "F-43m", "property": "electric field gradients and quadrupole couplings", "method": {"name": "r²SCAN", "program": "dft", "known_error": "In our tests on 74 crystals, none a known magnet or with a U, 83 quadrupole couplings lay typically 10% from the measured ones, but small ones can be far off, and in four salts with nearly degenerate d orbitals Fe's Mössbauer splittings were mostly 1.6 to 3 times too large."}, "notes": ["The gradients are for atoms at rest. Vzz is the tensor's principal value of largest size. A coupling is the size of eQVzz/h, for the isotope's tabulated quadrupole moment Q (Stone, IAEA, INDC(NDS)-0833, 2021).", "Spin–orbit coupling is left out, which can move the gradients at and beside Eu. In our tests it moved some heavy elements' by next to nothing, and Bi's in Bi₂Se₃ by over half.", "We haven't compared a gradient at Eu with measurement, so the known error doesn't cover it.", "The gradients are those of the magnetic state, whose order, uneven filling of the orbitals or slight distortion can give a site a gradient or an asymmetry that the structure's symmetry forbids. Where it makes a site's atoms differ, the largest is given. An NQR line leaves out the hyperfine field of that order, which would split it.", "Our tests had no ²H.", "The remaining notes are on the crystal's structure and ground state.", "r²SCAN can make the volume of a compound of divalent Eu 5% too small.", "r²SCAN puts europium's filled 4f states too high, so the real gap may be much wider than r²SCAN's.", "r²SCAN can choose the wrong magnetic order, or give one to a crystal that really has none."], "caution": "The crystal's structure or ground state is in some doubt; see the notes after the results.", "structure": {"cell": {"a": 7.552}, "sites": [["Sr", "4a", 0, 0, 0], ["Eu", "4b", 0.5, 0.5, 0.5], ["Tc", "4c", 0.25, 0.25, 0.25], ["H", "24g", 0.0149, 0.25, 0.25]], "relaxed_in": "r²SCAN", "starting_structure": "a calculated one, made by putting other elements into a structure from the Materials Project or the Crystallography Open Database and relaxing it with the learned potential PET-OMat"}, "values": {"sites": {"Sr": {"Vzz_1e21_V_per_m2": 2.09, "asymmetry": 0.0, "isotope": "87Sr", "quadrupole_coupling_size_MHz": 15.4, "highest_NQR_line_MHz": 2.57}, "Eu": {"Vzz_1e21_V_per_m2": 7.06, "asymmetry": 0.0, "isotope": "151Eu", "quadrupole_coupling_size_MHz": 154, "highest_NQR_line_MHz": 46.3}, "Tc": {"Vzz_1e21_V_per_m2": 10.3, "asymmetry": 0.0, "isotope": "99Tc", "quadrupole_coupling_size_MHz": 32.0, "highest_NQR_line_MHz": 5.34}, "H": {"Vzz_1e21_V_per_m2": 0.74, "asymmetry": 0.18, "Vzz_axis": "towards a neighbouring Tc", "isotope": "2H", "quadrupole_coupling_size_MHz": 0.051, "highest_NQR_line_MHz": 0.041}}}, "ground_state": {"method": "r²SCAN", "program": "dft", "energy_above_hull_meV_per_atom": 0, "magnetic_order": "ferromagnetic", "kind_of_order_is_decided_in_this_method": false}, "notes_on_the_results": {"notes": ["The remaining notes are on the crystal's structure and ground state.", "The magnetic order is undecided, since an order that lay near or below parallel spins in rougher runs has no final run on this structure.", "A distortion to a lower symmetry strains the crystal by up to 0.6% and shifts atoms by up to 0.04 Å, which is averaged out in the structure that is given."]}, "run_times": {"this_property": ["r²SCAN single point with electric field gradients (18 atoms, 196 k-points, spin-polarised): 17 s on 16 vCPUs (AMD EPYC)."]}}